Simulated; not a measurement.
{"formula": "Pt3P2S8", "space_group": "P-3m1", "property": "band gap", "method": {"name": "HSE06, without phonons or spin–orbit coupling, but for the values that name the coupling", "program": "dft", "known_error": "In our tests on nine compounds of Pd, Pt or Ir without moments, none an oxide, fluoride or chloride, HSE06 missed the measured gap by 0.3 eV on average, either way."}, "notes": ["HSE06's band edges were sought on its k-mesh, at points where the ground state's bands lie at or near their edges, and where its own levels pointed to a narrower gap. So a place that symmetry doesn't fix is usually taken from those bands, and is only rough.", "The change that spin–orbit coupling makes to the gap is from HSE06 made self-consistent with it.", "Coordinates of k are in the reciprocal axes of the conventional cell."], "values": {"band_gap_eV": 2.87, "gap_type": "indirect", "valence_top_at": "A", "conduction_bottom_at": "near k = (0, 0, 0.27)", "least_direct_gap_eV": 2.93, "least_direct_gap_at": "near k = (0.02, 0, 0.31)", "band_gap_with_spin_orbit_eV": 2.58, "least_direct_gap_with_spin_orbit_eV": 2.62}, "structure": {"cell": {"a": 6.949, "c": 7.352}, "sites": [["Pt", "3e", 0.5, 0, 0], ["P", "2d", "1/3", "2/3", 0.3327], ["S", "2d", "1/3", "2/3", 0.5918], ["S", "6i", 0.1815, 0.8185, 0.1795]], "relaxed_in": "r²SCAN+rVV10", "starting_structure": "a calculated one, made by putting other elements into a structure from the Materials Project or the Crystallography Open Database and relaxing it with the learned potential PET-OMat"}, "ground_state": {"method": "r²SCAN+rVV10", "program": "dft", "energy_above_hull_meV_per_atom": 53, "band_gap_eV": 2.0, "band_gap_with_spin_orbit_eV": 1.72, "magnetic_order": "none"}, "notes_on_the_results": {"notes": ["At their nearest, the two edges' k-points lie 0.20 Å⁻¹ apart."]}, "run_times": {"this_property": ["HSE06 single point with band energies, 2 runs (13 atoms): 9 s (18 k-points, bands at 2 k-points) and 27 s (36 k-points, bands at 5 k-points) on 16 vCPUs (AMD EPYC).", "HSE06+SOC single point with band energies (13 atoms, 18 k-points, bands at 2 k-points): 71 s on 16 vCPUs (AMD EPYC).", "Together these used 29 vCPU-minutes."]}}